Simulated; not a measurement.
{"formula": "BaFe2S3", "space_group": "Pm", "property": "core-level binding energy in X-ray photoemission", "of": {"line": "Fe 2p3/2"}, "method": {"name": "HSE06 without the valence electrons' spin–orbit coupling, with a core electron taken out of one atom in a supercell of 48 atoms, and the valence electrons relaxed (ΔSCF)", "program": "dft", "known_error": "In our tests without moments, this calculation in HSE06 put 15 measured lines of elements past Ti too low by 0.4 to 2.8 eV, so only differences between one element's crystals should be set against measurements."}, "notes": ["The spins were started in the crystal's antiferromagnetic order. The calculated moment on Fe, if it is real, would split the line into a multiplet. The hole's spin is lined up with it in the cheaper way, and only that one energy is given. Whether the hole leaves its atom in the same spin state isn't checked.", "Counted from the valence band's top, an energy tells as much of that top as of the atom's charge, and a spectrum that is counted from the Fermi level would lie higher.", "The sites of Fe are numbered as the structure lists them, and a value without a site is the mean over its atoms.", "The energies are the calculation's own, with no measured line to set their scale. In the supercell, the DFT code's search for a lower state of the electrons was off. Satellites, vibrations and surfaces are left out.", "The remaining notes are on the crystal's structure and ground state.", "The crystal's structure is within 0.1 Å of space group Amm2.", "r²SCAN can choose the wrong magnetic order, or give one to a crystal that really has none."], "caution": "The crystal's structure or ground state is in some doubt; see the notes after the results.", "values": {"binding_energy_from_the_valence_band_top_eV": 705.26, "binding_energy_from_the_valence_band_top_by_site_eV": {"Fe1": 705.26, "Fe2": 705.26}, "counted_from": "the valence band's top"}, "structure": {"cell": {"a": 7.314, "b": 5.238, "c": 7.32, "beta": 106}, "sites": [["Ba", "1a", 0, 0, 0], ["Ba", "1b", 0.3894, 0.5, 0.6129], ["Fe", "2c", 0.5454, 0.2394, 0.1621], ["Fe", "2c", 0.8427, 0.2397, 0.4551], ["S", "1a", 0.105, 0, 0.4717], ["S", "1a", 0.5231, 0, 0.8986], ["S", "1a", 0.5645, 0, 0.4422], ["S", "1b", 0.2905, 0.5, 0.1378], ["S", "1b", 0.8065, 0.5, 0.1934], ["S", "1b", 0.871, 0.5, 0.711]], "relaxed_in": "r²SCAN", "starting_structure": "a measured one from the Crystallography Open Database"}, "ground_state": {"method": "r²SCAN", "program": "dft", "energy_above_hull_meV_per_atom": 0, "magnetic_order": "antiferromagnetic"}, "notes_on_the_results": {"notes": ["The same calculation in plain r²SCAN gives a mean of 709.75 eV. Part of that difference is the core's own, and alike in all of the element's crystals.", "The hole leaves the supercell charged. The DFT code adds 0.19 eV for its periodic images, with the electrons' permittivity of 6.2 to 15.2 that it gives in PBEsol+U.", "The remaining notes are on the crystal's structure and ground state.", "The crystal's relaxation began in space group Cmcm with 12 atoms in the primitive cell, and didn't keep that symmetry.", "Without a U, the gap in r²SCAN of a compound with moments on an open d shell can be several times too narrow."]}, "run_times": {"this_property": ["HSE06 single point (24 atoms, 16 k-points, spin-polarised): 2.0 min on 16 vCPUs (AMD EPYC).", "PBEsol+U DFPT permittivity and Born charges with their ground state (24 atoms, 60 k-points, 144-point k-mesh for the field's response in a reduced basis, spin-polarised): 16 min on 32 vCPUs (AMD EPYC).", "pydefect, image-charge correction: 2 s on 4 vCPUs (Intel Xeon).", "HSE06 ΔSCF core-level binding energy from a ground state and a core-hole run, 2 runs (48 atoms, 8 k-points, spin-polarised): 2.9 to 3.5 h each on 32 vCPUs (Intel Xeon).", "r²SCAN single point (24 atoms, 16 k-points, spin-polarised): 39 s on 4 vCPUs (AMD EPYC).", "r²SCAN ΔSCF core-level binding energy from a ground state and a core-hole run, 2 runs (48 atoms, 8 k-points, spin-polarised): 3.2 to 3.4 min each on 16 vCPUs (AMD EPYC).", "Together these used 216 vCPU-hours."]}}